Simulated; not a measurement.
{"formula": "Si3N4", "crystal": "β-Si3N4", "space_group": "P6_3/m", "property": "how much a point defect lowers the lattice thermal conductivity", "of": {"defect": "Ge on Si's site", "site": "6h (0.1754, 0.406, 0.25)", "charge": -2, "unpaired_electrons": 0, "guest's_distance_from_that_site_in_r²SCAN_Å": 1.63, "masses_amu": {"Ge": 72.6, "Si": 28.1}, "1e20_per_cm3_as_percent_of_the_atoms": 0.1}, "series": ["Defects on Si's site in β-Si3N4, at a charge of −2, as scatterers of heat", "Ge on Si's site in β-Si3N4, at each charge, as a scatterer of heat", "Ge on Si's site in different crystals, at a charge of −2, as a scatterer of heat"], "method": {"programs": "VASP 6.6.1 for the forces, phono3py 4.13 for three-phonon scattering and the Boltzmann equation, FourPhonon 1.3 for four-phonon scattering, and our own scripts for the sum over the three lowest branches, isotope scattering (by Tamura's formula), relaxations, force constants and T-matrix", "steps": ["The defect's spin and starting structure were taken from a separate search of ours in VASP, among several structures. By that search's energies in r²SCAN, set against HSE06's band edges, this is its stable charge for Fermi levels from 4.68 to 5.77 eV above the valence-band top, in a gap of 5.77 eV.", "It was relaxed in r²SCAN in supercells of 84 and 210 sites, and from r²SCAN's structure in HSE06 and in PBEsol in 84, each at that method's own lattice constants, in a uniform background charge. Its distances and stretching constants are given for the large supercell in r²SCAN, and for the small one in the other two.", "In each of those, force constants were calculated for the guest and its first neighbours, and for any far-moved or spin-bearing atoms and their neighbours, by moves of ±0.02 Å, with symmetry used for equivalent atoms. In r²SCAN's small supercell that was done for the nearest 17 atoms, out to about the second neighbours, and every method takes the outer ones' part from there. HSE06 and PBEsol take the change from the small supercell to the large one from r²SCAN. Further out, to about 9 Å, the change in the force constants comes from the defect's strain and the pure crystal's third-order constants.", "Each phonon's rate of scattering is the T-matrix's, which holds to all orders for one defect in an endless crystal (after Mingo and others, 2010). It's averaged over the defect's orientations, multiplied by the concentration, and added to the phonon's other rates. A rate that is given for a frequency is a weighted mean over the phonons within about 12% of it, each scaled to it as the fourth power (or within about 20% and as the square, for the pure crystal's). So near a sharp resonance it can be far from the rate at that very frequency. Mass and bonds interfere, so their separate parts don't add up to the whole. A resonance here is a frequency at which one scattering channel's phase shift rises through an odd multiple of π/2, where that channel scatters as strongly as it can. It may be sharp or very broad, and is counted only if the shift goes on by at least 0.1π before it falls back. The shifts are found with the crystal's spectrum smoothed over about 0.2% of its highest frequency, so a resonance that needs a sharper feature of that spectrum, such as a flat band's edge, isn't counted. In 200 tests on coarser grids of frequencies and wavevectors, 96% gave the same result within 3%. In the others the lowest resonance moved by up to 60%, or was found on only one grid.", "The pure crystal was relaxed in each method, at 0 K and with no thermal expansion. HSE06's was relaxed in r²SCAN with the hybrid's change in the forces and stress added, as found in a supercell of 84 atoms.", "Its harmonic force constants come from moving each atom by ±0.02 Å, in r²SCAN in a supercell of 210 atoms. HSE06's and PBEsol's are those, plus the method's own difference from r²SCAN in 84 atoms. Each supercell has one k-point, away from Γ, and a cutoff of 420 eV. The dipoles' long-range part has VASP's Born charges in PBEsol, and the electronic permittivity in r²SCAN from our DFT code. It's multiplied by 1.01 in HSE06 and 0.93 in PBEsol, as fitted to their distant force constants.", "Its third- and fourth-order constants were fitted to the forces in small, randomly shaken supercells, in r²SCAN and in PBEsol. HSE06 has no fit of its own. It takes r²SCAN's, with the third order multiplied by 1.01, the ratio of the two methods' cubic forces in one shaken supercell.", "The conductivity is the lattice's alone, with three-phonon, four-phonon and natural isotope scattering, and is a mean over directions unless one is named. Relaxation times were summed over a mesh of 1,701 wavevectors, except in the three lowest branches, which our own script summed over 6,000 distinct ones that crowd towards Γ. There the three- and four-phonon rates are interpolated, with the three-phonon ones near Γ calculated on meshes two and four times as fine. For longer waves than were calculated, both are taken to fall as the square of the frequency. What the full solution of the Boltzmann equation adds to the relaxation times' result was taken from a mesh of 275 wavevectors, and the tunnelling between branches was added."], "known_error": "This method missed our pass mark against measurements at 300 K. For 11 impurities that give few free carriers, r²SCAN's added thermal resistivity is typically off by a factor of 1.6, either way, where the mark was 1.5. The worst three are off by 2.5 to 3, and the conductivity itself typically by 22%. Of 21 pairs of their samples that differ clearly, 15 are in the right order. A twelfth impurity gave no result. It's much worse for dopants that give free carriers. For five in Si, 3C-SiC and GaN, the measured added resistivity is typically four times r²SCAN's, and can be far more, probably because the carriers' own scattering is left out. So these values aren't those of a crystal with that many free carriers. The change in the force constants is cut off beyond the nearest atoms, in every method alike. Against r²SCAN's own forces for a frozen sound wave, on ten dopants, that put the bonds' part of the scattering off by about 10% in the middle of the acoustic band, and by a typical factor of 1.5 (2.7 at worst) at the lowest frequencies tested, either way. Against published calculations of 12 defects, r²SCAN's added resistivity is within 40% for nine. For three shallow dopants it's about two to four times smaller than theirs, which we haven't explained."}, "results": {"r²SCAN": {"mean_conductivity_at_300_K_without_free_carriers_W_per_m_K": {"pure": 208, "1e17 per cm³": 207, "1e18 per cm³": 201, "1e19 per cm³": 163, "1e20 per cm³": 83.3, "1e21 per cm³": 34.3}, "defects_per_cm3_that_lower_it_by": {"a tenth": 3.5e+18, "half": 5.4e+19}, "with_1e20_defects_per_cm3": {"fall_at_300_K_percent": 60, "added_thermal_resistivity_at_300_K_m_K_per_kW": 7.2, "conductivity_at_300_K_with_part_of_the_scattering_W_per_m_K": {"the change of mass alone": 126, "the change of the bonds alone": 105}, "other_conductivities_W_per_m_K": {"across c, at 300 K": {"pure": 143, "with_defects": 66.1}, "along c, at 300 K": {"pure": 337, "with_defects": 118}, "at 200 K": {"pure": 395, "with_defects": 123}, "at 400 K": {"pure": 137, "with_defects": 65.2}, "at 600 K": {"pure": 80.8, "with_defects": 46.9}, "with boundaries that limit free paths to 20 nm, at 300 K": {"pure": 25.1, "with_defects": 16.4}, "with boundaries that limit free paths to 100 nm, at 300 K": {"pure": 66.8, "with_defects": 29.5}, "with boundaries that limit free paths to 1000 nm, at 300 K": {"pure": 143, "with_defects": 48.3}}, "below_which_half_of_the_heat_is_carried_by_relaxation_times_at_300_K": {"frequency_THz": {"pure": 5.0}, "free_path_nm": {"pure": 260}}, "mean_scattering_rates_of_phonons_at_300_K_per_ns": {"2 THz": {"by_the_defects": 1.2, "by_their_mass_alone": 0.37, "by_their_bonds_alone": 0.73, "in_the_pure_crystal": 5.8}, "3 THz": {"by_the_defects": 13, "by_their_mass_alone": 3.0, "by_their_bonds_alone": 10, "in_the_pure_crystal": 13}, "4 THz": {"by_the_defects": 170, "by_their_mass_alone": 9.1, "by_their_bonds_alone": 13, "in_the_pure_crystal": 17}, "6 THz": {"by_the_defects": 140, "by_their_mass_alone": 86, "by_their_bonds_alone": 180, "in_the_pure_crystal": 37}, "8 THz": {"by_the_defects": 180, "by_their_mass_alone": 76, "by_their_bonds_alone": 160, "in_the_pure_crystal": 52}, "12 THz": {"by_the_defects": 150, "by_their_mass_alone": 50, "by_their_bonds_alone": 150, "in_the_pure_crystal": 86}}}, "lowest_resonance": {"frequency_THz": 4.1}, "the_guest's_neighbours": [{"to": "1 N", "distance_Å": 1.95, "stretching_constant_eV_per_Å2": 9.5}, {"to": "2 N", "distance_Å": 2.01, "stretching_constant_eV_per_Å2": 6.6}, {"to": "1 N", "distance_Å": 3.44, "stretching_constant_eV_per_Å2": -0.6}], "Si's_neighbours_in_the_pure_crystal": [{"to": "4 N", "distance_Å": 1.73, "stretching_constant_eV_per_Å2": 15.8}], "principal_stiffnesses_against_moving_that_atom_alone_eV_per_Å2": {"Ge": [13.0, 13.3, 23.3], "Si in the pure crystal": [33.6, 36.5, 38.8]}}, "HSE06": {"mean_conductivity_at_300_K_without_free_carriers_W_per_m_K": {"pure": 207, "1e17 per cm³": 207, "1e18 per cm³": 200, "1e19 per cm³": 162, "1e20 per cm³": 82.6, "1e21 per cm³": 34.0}, "defects_per_cm3_that_lower_it_by": {"a tenth": 3.5e+18, "half": 5.4e+19}, "with_1e20_defects_per_cm3": {"fall_at_300_K_percent": 60, "added_thermal_resistivity_at_300_K_m_K_per_kW": 7.3, "conductivity_at_300_K_with_part_of_the_scattering_W_per_m_K": {"the change of mass alone": 126, "the change of the bonds alone": 104}, "other_conductivities_W_per_m_K": {"across c, at 300 K": {"pure": 143, "with_defects": 65.6}, "along c, at 300 K": {"pure": 336, "with_defects": 117}, "at 200 K": {"pure": 391, "with_defects": 121}, "at 400 K": {"pure": 137, "with_defects": 64.9}, "at 600 K": {"pure": 81.0, "with_defects": 46.9}, "with boundaries that limit free paths to 20 nm, at 300 K": {"pure": 25.3, "with_defects": 16.5}, "with boundaries that limit free paths to 100 nm, at 300 K": {"pure": 67.2, "with_defects": 29.6}, "with boundaries that limit free paths to 1000 nm, at 300 K": {"pure": 143, "with_defects": 48.1}}, "below_which_half_of_the_heat_is_carried_by_relaxation_times_at_300_K": {"frequency_THz": {"pure": 5.0}, "free_path_nm": {"pure": 260}}, "mean_scattering_rates_of_phonons_at_300_K_per_ns": {"2 THz": {"by_the_defects": 1.2, "by_their_mass_alone": 0.37, "by_their_bonds_alone": 0.73, "in_the_pure_crystal": 6.0}, "3 THz": {"by_the_defects": 13, "by_their_mass_alone": 3.0, "by_their_bonds_alone": 9.8, "in_the_pure_crystal": 13}, "4 THz": {"by_the_defects": 170, "by_their_mass_alone": 9.1, "by_their_bonds_alone": 13, "in_the_pure_crystal": 17}, "6 THz": {"by_the_defects": 140, "by_their_mass_alone": 85, "by_their_bonds_alone": 180, "in_the_pure_crystal": 37}, "8 THz": {"by_the_defects": 180, "by_their_mass_alone": 75, "by_their_bonds_alone": 160, "in_the_pure_crystal": 53}, "12 THz": {"by_the_defects": 150, "by_their_mass_alone": 50, "by_their_bonds_alone": 150, "in_the_pure_crystal": 86}}}, "lowest_resonance": {"frequency_THz": 4.1}, "the_guest's_neighbours": [{"to": "1 N", "distance_Å": 1.94, "stretching_constant_eV_per_Å2": 9.4}, {"to": "2 N", "distance_Å": 2.01, "stretching_constant_eV_per_Å2": 6.8}, {"to": "1 N", "distance_Å": 3.46, "stretching_constant_eV_per_Å2": -0.6}], "Si's_neighbours_in_the_pure_crystal": [{"to": "4 N", "distance_Å": 1.73, "stretching_constant_eV_per_Å2": 16.1}], "principal_stiffnesses_against_moving_that_atom_alone_eV_per_Å2": {"Ge": [13.1, 13.5, 23.3], "Si in the pure crystal": [33.9, 37.0, 39.3]}}, "PBEsol": {"mean_conductivity_at_300_K_without_free_carriers_W_per_m_K": {"pure": 165, "1e17 per cm³": 164, "1e18 per cm³": 160, "1e19 per cm³": 132, "1e20 per cm³": 68.2, "1e21 per cm³": 27.8}, "defects_per_cm3_that_lower_it_by": {"a tenth": 4e+18, "half": 6e+19}, "with_1e20_defects_per_cm3": {"fall_at_300_K_percent": 59, "added_thermal_resistivity_at_300_K_m_K_per_kW": 8.6, "conductivity_at_300_K_with_part_of_the_scattering_W_per_m_K": {"the change of mass alone": 105, "the change of the bonds alone": 84.7}, "other_conductivities_W_per_m_K": {"across c, at 300 K": {"pure": 113, "with_defects": 53.8}, "along c, at 300 K": {"pure": 267, "with_defects": 97.1}, "at 200 K": {"pure": 306, "with_defects": 97.7}, "at 400 K": {"pure": 110, "with_defects": 54.0}, "at 600 K": {"pure": 65.5, "with_defects": 39.1}, "with boundaries that limit free paths to 20 nm, at 300 K": {"pure": 23.3, "with_defects": 15.3}, "with boundaries that limit free paths to 100 nm, at 300 K": {"pure": 59.0, "with_defects": 26.9}, "with boundaries that limit free paths to 1000 nm, at 300 K": {"pure": 118, "with_defects": 42.5}}, "below_which_half_of_the_heat_is_carried_by_relaxation_times_at_300_K": {"frequency_THz": {"pure": 4.9}, "free_path_nm": {"pure": 210}}, "mean_scattering_rates_of_phonons_at_300_K_per_ns": {"2 THz": {"by_the_defects": 1.6, "by_their_mass_alone": 0.46, "by_their_bonds_alone": 1.0, "in_the_pure_crystal": 7.8}, "3 THz": {"by_the_defects": 17, "by_their_mass_alone": 3.4, "by_their_bonds_alone": 11, "in_the_pure_crystal": 17}, "4 THz": {"by_the_defects": 230, "by_their_mass_alone": 10, "by_their_bonds_alone": 14, "in_the_pure_crystal": 21}, "6 THz": {"by_the_defects": 150, "by_their_mass_alone": 87, "by_their_bonds_alone": 170, "in_the_pure_crystal": 45}, "8 THz": {"by_the_defects": 190, "by_their_mass_alone": 63, "by_their_bonds_alone": 170, "in_the_pure_crystal": 66}, "12 THz": {"by_the_defects": 150, "by_their_mass_alone": 48, "by_their_bonds_alone": 140, "in_the_pure_crystal": 110}}}, "lowest_resonance": {"frequency_THz": 3.9}, "the_guest's_neighbours": [{"to": "1 N", "distance_Å": 1.97, "stretching_constant_eV_per_Å2": 8.4}, {"to": "2 N", "distance_Å": 2.02, "stretching_constant_eV_per_Å2": 6.3}, {"to": "1 N", "distance_Å": 3.47, "stretching_constant_eV_per_Å2": -0.5}], "Si's_neighbours_in_the_pure_crystal": [{"to": "4 N", "distance_Å": 1.74, "stretching_constant_eV_per_Å2": 15.6}], "principal_stiffnesses_against_moving_that_atom_alone_eV_per_Å2": {"Ge": [11.8, 12.3, 21.0], "Si in the pure crystal": [31.8, 35.1, 37.2]}}}, "agreement": "At 300 K, 1e20 of these defects per cm³ lower the mean conductivity by 60% in r²SCAN, 60% in HSE06 and 59% in PBEsol. So the methods agree closely on the added resistivity, whose largest value is 1.19 times the smallest. Beside that of the Si that it replaces, the guest's mean stiffness is 54% lower in r²SCAN, 55% lower in HSE06 and 57% lower in PBEsol. In every method the change of the bonds alone scatters more than that of mass. The lowest resonance is at 4.1 THz in r²SCAN, 4.1 THz in HSE06 and 3.9 THz in PBEsol.", "structure": {"host": {"cell_in_Å": {"r²SCAN": {"a": 7.605, "c": 2.906}, "HSE06": {"a": 7.598, "c": 2.902}, "PBEsol": {"a": 7.626, "c": 2.911}}, "sites_in_r²SCAN": [["Si", "6h", 0.1754, 0.406, 0.25], ["N", "2c", 0.3333, 0.6667, 0.25], ["N", "6h", 0.3303, 0.299, 0.25]], "starting_structure": "a measured one from the Crystallography Open Database"}, "the_guest's_place_in_r²SCAN_as_fractions_of_the_cell": [0.063, 0.158, 0.25], "nearby_atoms_in_r²SCAN_in_Å_from_the_guest_with_x_along_a_and_y_in_the_plane_of_a_and_b": [["Ge", 0.0, 0.0, 0.0], ["N", 1.69, 0.98, 0.0], ["N", -0.93, 0.96, 1.5], ["N", -0.93, 0.96, -1.5], ["N", -2.46, -0.84, 0.0], ["Si", -2.38, 0.11, 1.49], ["Si", -2.38, 0.11, -1.49], ["Si", 2.42, 0.51, 1.45], ["Si", 2.42, 0.51, -1.45], ["N", 2.56, -1.24, 1.47], ["N", 2.56, -1.24, -1.47], ["Si", -0.09, 1.59, -2.82], ["Si", -0.09, 1.59, 2.83], ["Si", -2.11, -2.54, 0.0], ["Si", 2.54, -2.18, 0.0]]}, "notes": {"on all the methods": ["These values are for this defect alone, spread at random, with no clusters or precipitates. The higher concentrations may be far more than the crystal can dissolve.", "A charged defect comes with free carriers or with other defects that balance its charge, and their own scattering is left out, as is any heat that carriers conduct. For a shallow dopant, the free carriers can scatter more than the dopant does.", "The charge's pull on the ions is included only within the supercell. In 16 tests in r²SCAN, carrying it on to 11 Å by Coulomb's law typically raised the added resistivity by about 10% (from −4 to +21%), so it's probably a little low here, unless other charges screen that pull. The rates at the lowest frequencies typically rose by half, and at most nearly threefold, while some others fell. In 56 more tests it moved the lowest resonance by over 10% in about a tenth, and at most by a factor of two.", "In r²SCAN the guest has moved 1.6 Å off the site of the Si that it replaces, so it isn't a plain substitution, and is more like an interstitial beside a vacancy.", "In r²SCAN the defect has less symmetry in the small supercell than in the large one. So where HSE06 and PBEsol split neighbours or stiffnesses that are alike in r²SCAN, that's probably their small supercell's doing.", "Spin–orbit coupling is left out.", "In r²SCAN, the added resistivity at 1e20 per cm³ changes by 1.2% without the finest mesh of wavevectors, by relaxation times, and by under 0.1% if the second neighbours' own force constants come from the strain alone.", "Our conductivity of pure β-Si3N4 is about twice the measured one in r²SCAN and HSE06, and 1.5 times in PBEsol. Li and others (1999) found 69 W/(m K) across c and 180 along it, in single grains of a ceramic, and Tatsumi, Togo and Tanaka (arXiv:1612.08480), who quote that, calculated nearly the same. We haven't explained the gap, though fresh force constants in PBEsol gave our own value again within 5%. So our conductivities, and the shares by which defects lower them, may be much too high.", "The pure crystal's own force constants and scattering rates were calculated once beforehand, in 600 core-hours, which the runs below leave out.", "VASP prints its BRMIX warning once in a charged cell's first, rough run, since that starts from neutral atoms' density. That one is harmless."]}, "run_times": ["r²SCAN relaxation in VASP (84 atoms): 379 s on 16 vCPUs (AMD EPYC).", "r²SCAN force constants in VASP, 3 runs (84 atoms): 756 to 1,577 s each on 16 vCPUs (AMD EPYC, Intel Xeon).", "the change in the force constants, and the supercell's stability, 4 runs: 1 to 3 s each on 4 vCPUs (AMD EPYC, Intel Xeon).", "r²SCAN relaxation in VASP (210 atoms): 1,640 s on 32 vCPUs (AMD EPYC).", "r²SCAN force constants in VASP, 4 runs (210 atoms): 830 to 1,736 s each on 32 vCPUs (AMD EPYC, Intel Xeon).", "the T-matrix, and the Boltzmann equation in phono3py, 3 runs: 174 to 201 s each on 16 vCPUs (AMD EPYC).", "the scattering's phase shifts, for any resonances, 3 runs: 62 to 76 s each on 16 vCPUs (AMD EPYC).", "HSE06 relaxation in VASP (84 atoms): 352 s on 16 vCPUs (Intel Xeon).", "HSE06 force constants in VASP, 3 runs (84 atoms): 1,137 to 1,553 s each on 16 vCPUs (AMD EPYC, Intel Xeon).", "PBEsol relaxation in VASP (84 atoms): 116 s on 16 vCPUs (Intel Xeon).", "PBEsol force constants in VASP (84 atoms): 782 s on 16 vCPUs (AMD EPYC)."]}